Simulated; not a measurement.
{"formula": "RbLiSiF6", "space_group": "P312", "property": "band gap", "method": {"name": "HSE06, without phonons or spin–orbit coupling, but for the values that name the coupling", "program": "dft"}, "notes": ["HSE06's band edges were sought on its k-mesh, at points where the ground state's bands lie at or near their edges, and where its own levels pointed to a narrower gap. So a place that symmetry doesn't fix is usually taken from those bands, and is only rough.", "Coordinates of k are in the reciprocal axes of the conventional cell."], "structure": {"cell": {"a": 5.017, "c": 6.01}, "sites": [["Rb", "1a", 0, 0, 0], ["Li", "1d", "1/3", "2/3", 0.5], ["Si", "1f", "2/3", "1/3", 0.5], ["F", "6l", 0.3993, 0.0479, 0.6624]], "relaxed_in": "r²SCAN", "starting_structure": "a calculated one from the Alexandria database"}, "values": {"band_gap_eV": 9.32, "gap_type": "indirect", "valence_top_at": "near k = (0.35, 0.31, 0.41)", "conduction_bottom_at": "Γ", "least_direct_gap_eV": 9.39, "least_direct_gap_at": "Γ", "band_gap_with_spin_orbit_eV": 9.31}, "ground_state": {"method": "r²SCAN", "program": "dft", "energy_above_hull_meV_per_atom": 17, "band_gap_eV": 8.0, "magnetic_order": "none"}, "notes_on_the_results": {"notes": ["The gap with spin–orbit coupling is HSE06's, less the 0.01 eV that the coupling takes from the gap in r²SCAN on this structure."], "on_the_method": {"known_error": "In our tests on 19 halides to which it gave over 6 eV, HSE06 was 2 eV narrower than the measured gap on average."}}, "run_times": {"this_property": ["HSE06 single point with band energies (9 atoms, 48 k-points, bands at 3 k-points): 14 s on 16 vCPUs (Intel Xeon).", "r²SCAN+SOC single point with band energies (9 atoms, 81 k-points, with a search for the band edges over many further k-points): 14 s on 16 vCPUs (Intel Xeon).", "Together these used 7.5 vCPU-minutes.", "Of these, the runs added for a study of the band edges with spin–orbit coupling (methods run: r²SCAN+SOC) used 3.7 vCPU-minutes.", "A calculation may also rest on runs that weren't added for it."]}}